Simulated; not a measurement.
{"formula": "ScAuSi", "space_group": "P-6m2", "property": "orbital make-up of the electronic states", "method": {"name": "r²SCAN, with Löwdin's projections of the states", "program": "our DFT code", "known_error": "In our tests on 61 crystals, our DFT code and VASP agreed within 0.05 eV on a centre and 1 point on a share nine times in ten, but another choice of orbitals often changes a share by 10 to 60% of itself, and typically moves a centre by 0.1 eV, or by 0.3 for an early metal's d and 0.7 for a metal's p."}, "notes": ["Our DFT code projects the states on free atoms' orbitals, made orthogonal by Löwdin's method, and our own script averages over energy, so counts and shares are approximate.", "A shell's centre is the mean energy of the middle 80% of its filled states, over all its element's atoms, and its marks are the means around their 10% and 90% points. Its count includes its share of the bonds, so a formally empty shell has one too.", "Energies are from the Fermi level, and states are counted down to −12 eV, or −17 for Sc 3d and Si 3p. A shell may have gaps between its marks, so its centre is a mean and needn't be a level. Weight in a distant band can pull a mark far out, and the centre too.", "Densities of states are of both spins, and are converged to about 5%, except beside narrow peaks and in dips. Those at the Fermi level are averaged over about 0.1 eV, so beside a steep edge they take in its tail.", "The rest of the states lies in shells that aren't named, such as most elements' outer s, or in no orbital, as between the atoms. Most metals' empty p shells aren't projected on, so their neighbours' counts and shares take in part of that weight.", "The d shell of Sc is wide enough to take in part of the neighbours' states, so its weight in the filled states and at the Fermi level can be too high.", "These states are calculated without spin–orbit coupling, which would split Au 5d."], "values": {"filled_shells": {"Sc 3d": {"electrons_per_atom": 2.0, "centre_eV": -3.07, "lower_mark_eV": -7.6, "upper_mark_eV": -1.0}, "Au 5d": {"electrons_per_atom": 9.5, "centre_eV": -6.39, "lower_mark_eV": -7.4, "upper_mark_eV": -4.5}, "Si 3p": {"electrons_per_atom": 3.2, "centre_eV": -4.23, "lower_mark_eV": -7.6, "upper_mark_eV": -1.6}}, "states_at_the_fermi_level_per_eV_per_atom": 0.12, "mean_states_per_eV_per_atom_in_ranges_from_the_fermi_level": {"−1.5 to 0 eV": 0.25, "−0.3 to 0 eV": 0.041, "0 to 0.3 eV": 0.73, "0 to 1.5 eV": 0.84}, "shares_at_the_fermi_level_percent": {"Sc 3d": 64, "Si 3p": 20, "Au 5d": 9, "the rest": 7}, "states_at_the_fermi_level_per_eV_per_atom_of_its_element": {"Sc 3d": 0.22, "Au 5d": 0.03, "Si 3p": 0.07}}, "structure": {"cell": {"a": 4.222, "c": 6.87}, "sites": [["Sc", "1a", 0, 0, 0], ["Sc", "1b", 0, 0, 0.5], ["Au", "2h", "1/3", "2/3", 0.2146], ["Si", "2i", "2/3", "1/3", 0.296]], "relaxed_in": "r²SCAN", "starting_structure": "a measured one from the Crystallography Open Database"}, "ground_state": {"method": "r²SCAN", "program": "our DFT code", "energy_above_hull_meV_per_atom": 0, "magnetic_order": "none"}, "notes_on_the_results": {"notes": ["Within 1.5 eV of the Fermi level the density of states, per eV and atom and averaged over about 0.1 eV, is highest (1.47) at +0.50 eV. It stays above half of that from +0.12 to +0.62 eV. Within 1.5 eV of the Fermi level it is lowest (0.034) at −0.20 eV.", "The remaining notes are on the crystal's structure and ground state.", "Spin–orbit coupling takes the ground state's density of states at the Fermi level from 0.12 to 0.15 per eV per atom."]}, "run_times": {"this_property": ["Our DFT code, r²SCAN single point with density of states (6 atoms, 500 k-points, 3,240-point k-mesh for the density of states): 19 s on 4 vCPUs (AMD EPYC)."]}}